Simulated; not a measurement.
{"material": "CoAl(110) on ZrSi(210) (FeB structure)", "family": "metal films on silicides and a germanide", "design": {"metal": "CoAl(110)", "substrate": "ZrSi(210)"}, "interface": "CoAl(110) on ZrSi(210) (FeB structure)", "metal_structure": "caesium chloride", "model": "A clean film on a clean face, at 0 K. It is strained to a common cell with at least six of its atoms to a layer, and never to a smaller one or a multiple of that, even where the two lattices match, so it usually meets the face at many different sites. The work of adhesion is the work to part them, or twice the metal's surface energy if that is less. The contact angle follows from it by the Young–Dupré equation.", "method": "r²SCAN+rVV10 with PAW at 450 eV, in the DFT code. The learned potential PET-MAD searched for the face's reconstruction and the film's placing, and DFT relaxed the lowest that it found, with the ceramic's lower half held and the film's outer layers rigid. There is no dipole correction. Each material's crystal and surface energy, and an insulator's band edges, were calculated once beforehand, and aren't among this design's timed runs.", "check_against_measurements": {"summary": "No measurement of wetting was found for these crystals, so the values are unchecked. On insulating oxides and halides, the same method's changes were 0.73 J/m² off, against 0.84 for predicting none.", "properties": {}}, "warnings": ["The film is perfectly ordered, and none of its elements is let gather at a face. Its contact angle is only formal."], "work_of_adhesion_J_per_m2": 3.06, "work_to_part_J_per_m2": 3.06, "work_to_part_before_sides_relax_J_per_m2": 3.79, "work_to_part_by_PET_MAD_J_per_m2": 2.72, "given_back_as_sides_relax_J_per_m2": {"film": 0.56, "ceramic": 0.18}, "contact_angle_degrees": 82, "metal_surface_energy_J_per_m2": 2.67, "ceramic_surface_energy_mean_of_both_faces_J_per_m2": 1.79, "first_layer_above_highest_ceramic_atom_angstrom": 1.9, "first_layer_to_nearest_ceramic_atom": {"Al–Si": {"least_angstrom": 2.37, "mean_angstrom": 2.83, "film_atoms": 10, "film_atoms_near_the_least": 4, "near_means_within_angstrom": 0.35}, "Al–Zr": {"least_angstrom": 2.61, "mean_angstrom": 2.96, "film_atoms": 10, "film_atoms_near_the_least": 5, "near_means_within_angstrom": 0.35}, "Co–Si": {"least_angstrom": 2.18, "mean_angstrom": 2.57, "film_atoms": 10, "film_atoms_near_the_least": 6, "near_means_within_angstrom": 0.35}, "Co–Zr": {"least_angstrom": 2.52, "mean_angstrom": 2.82, "film_atoms": 10, "film_atoms_near_the_least": 6, "near_means_within_angstrom": 0.35}}, "in_the_top_angstrom_of_a_cell_of_the_bare_face": "4 Si and 4 Zr", "area_angstrom2": 109.4, "film_principal_strains": [0.0345, -0.0584], "angle_as_laid_between_film_shortest_in_plane_bond_and_face_shortest_repeat_degrees": 57.2, "k_mesh": [5, 2, 1], "crystals": ["ZrSi is indexed in Pnma, with a = 6.993 Å, b = 3.785 Å, c = 5.306 Å, as DFT relaxed it. It started from the Materials Project's entry mp-893, which PET-MAD relaxed first.", "CoAl is indexed in Pm-3m, with a = 2.818 Å, as DFT relaxed it. It started from the Materials Project's entry mp-284, which PET-MAD relaxed first."], "structure_relaxed_by_PET_MAD": {"cell_angstrom": [[0.0, 5.306, 0.0], [-20.613, 0.0, 0.0], [0.0, 0.0, 27.73]], "elements": ["Si", "Si", "Si", "Si", "Zr", "Zr", "Zr", "Zr", "Zr", "Zr", "Zr", "Zr", "Si", "Si", "Si", "Si", "Si", "Si", "Si", "Si", "Zr", "Zr", "Zr", "Zr", "Zr", "Zr", "Zr", "Zr", "Si", "Si", "Si", "Si", "Si", "Si", "Si", "Si", "Zr", "Zr", "Zr", "Zr", "Zr", "Zr", "Zr", "Zr", "Si", "Si", "Si", "Si", "Si", "Si", "Si", "Si", "Zr", "Zr", "Zr", "Zr", "Zr", "Zr", "Zr", "Zr", "Si", "Si", "Si", "Si", "Al", "Al", "Al", "Al", "Al", "Al", "Al", "Al", "Al", "Al", "Co", "Co", "Co", "Co", "Co", "Co", "Co", "Co", "Co", "Co", "Al", "Al", "Al", "Al", "Al", "Al", "Al", "Al", "Al", "Al", "Co", "Co", "Co", "Co", "Co", "Co", "Co", "Co", "Co", "Co", "Al", "Al", "Al", "Al", "Al", "Al", "Al", "Al", "Al", "Al", "Co", "Co", "Co", "Co", "Co", "Co", "Co", "Co", "Co", "Co", "Al", "Al", "Al", "Al", "Al", "Al", "Al", "Al", "Al", "Al", "Co", "Co", "Co", "Co", "Co", "Co", "Co", "Co", "Co", "Co"], "positions_angstrom": [[-3.272, 1.898, 5.5], [-13.578, 1.898, 5.5], [-8.425, 0.754, 5.5], [-18.731, 0.754, 5.5], [-0.593, 2.005, 5.85], [-10.899, 2.005, 5.85], [-5.746, 0.648, 5.85], [-16.052, 0.648, 5.85], [-2.663, 4.64, 6.326], [-12.97, 4.64, 6.326], [-7.816, 3.319, 6.326], [-18.122, 3.319, 6.326], [-5.083, 3.349, 6.205], [-15.389, 3.349, 6.205], [-10.236, 4.609, 6.206], [-20.542, 4.609, 6.206], [-6.059, 1.963, 8.141], [-16.365, 1.963, 8.141], [-0.906, 0.69, 8.142], [-11.212, 0.69, 8.142], [-3.336, 1.999, 8.307], [-13.642, 1.999, 8.307], [-8.488, 0.654, 8.307], [-18.795, 0.654, 8.307], [-5.422, 4.644, 8.825], [-15.728, 4.644, 8.825], [-0.268, 3.316, 8.825], [-10.575, 3.316, 8.825], [-7.848, 3.38, 8.988], [-18.154, 3.38, 8.988], [-2.694, 4.579, 8.988], [-13.001, 4.579, 8.988], [-8.769, 1.933, 10.709], [-19.067, 1.906, 10.746], [-3.62, 0.737, 10.733], [-13.944, 0.732, 10.736], [-6.048, 2.025, 10.872], [-16.359, 2.0, 10.921], [-0.903, 0.641, 10.883], [-11.207, 0.668, 10.829], [-8.105, 4.666, 11.434], [-18.432, 4.63, 11.408], [-2.962, 3.315, 11.456], [-13.277, 3.331, 11.397], [-0.23, 3.305, 11.55], [-10.529, 3.368, 11.486], [-5.385, 4.636, 11.549], [-15.712, 4.648, 11.576], [-6.374, 0.74, 13.333], [-16.55, 0.748, 14.056], [-1.18, 1.958, 13.425], [-11.482, 1.989, 13.214], [-8.808, 2.044, 13.468], [-19.054, 1.963, 13.535], [-3.639, 0.654, 13.54], [-13.9, 0.712, 13.513], [-0.613, 4.643, 13.833], [-10.854, 4.73, 13.745], [-5.749, 3.346, 13.87], [-15.936, 3.352, 13.89], [-3.068, 3.293, 14.248], [-13.133, 3.409, 14.095], [-8.205, 4.654, 14.191], [-18.535, 4.592, 14.13], [-22.172, 6.0, 16.175], [-18.027, 5.997, 16.264], [-13.826, 5.978, 16.344], [-9.714, 5.963, 16.151], [-26.225, 5.949, 15.984], [-22.084, 3.321, 16.272], [-17.968, 3.282, 16.227], [-13.959, 3.271, 16.335], [-9.735, 3.296, 16.135], [-26.234, 3.295, 16.478], [-24.17, 4.622, 16.059], [-19.987, 4.643, 16.101], [-15.919, 4.696, 16.124], [-11.904, 4.594, 16.069], [-7.594, 4.601, 16.293], [-24.234, 7.318, 16.112], [-20.103, 7.294, 16.05], [-15.935, 7.229, 16.158], [-11.802, 7.278, 15.502], [-7.645, 7.281, 16.126], [-24.172, 5.958, 18.168], [-20.065, 5.968, 18.168], [-15.94, 5.955, 18.234], [-11.798, 5.966, 18.132], [-7.694, 5.967, 18.202], [-24.17, 3.311, 18.211], [-20.054, 3.306, 18.171], [-15.95, 3.313, 18.192], [-11.81, 3.278, 18.125], [-7.694, 3.28, 18.234], [-22.118, 4.646, 18.241], [-17.997, 4.636, 18.239], [-13.858, 4.627, 18.272], [-9.759, 4.622, 18.195], [-26.232, 4.67, 18.284], [-22.127, 7.286, 18.23], [-17.992, 7.289, 18.255], [-13.902, 7.282, 18.311], [-9.75, 7.278, 18.221], [-26.219, 7.239, 18.285], [-22.115, 5.957, 20.237], [-17.992, 5.957, 20.237], [-13.87, 5.957, 20.237], [-9.747, 5.957, 20.237], [-26.237, 5.957, 20.237], [-22.115, 3.304, 20.237], [-17.992, 3.304, 20.237], [-13.87, 3.304, 20.237], [-9.747, 3.304, 20.237], [-26.237, 3.304, 20.237], [-24.176, 4.63, 20.237], [-20.054, 4.63, 20.237], [-15.931, 4.63, 20.237], [-11.808, 4.63, 20.237], [-7.686, 4.63, 20.237], [-24.176, 7.284, 20.237], [-20.054, 7.284, 20.237], [-15.931, 7.284, 20.237], [-11.808, 7.284, 20.237], [-7.686, 7.284, 20.237], [-24.176, 5.957, 22.23], [-20.054, 5.957, 22.23], [-15.931, 5.957, 22.23], [-11.808, 5.957, 22.23], [-7.686, 5.957, 22.23], [-24.176, 3.304, 22.23], [-20.054, 3.304, 22.23], [-15.931, 3.304, 22.23], [-11.808, 3.304, 22.23], [-7.686, 3.304, 22.23], [-22.115, 4.63, 22.23], [-17.992, 4.63, 22.23], [-13.87, 4.63, 22.23], [-9.747, 4.63, 22.23], [-26.237, 4.63, 22.23], [-22.115, 7.284, 22.23], [-17.992, 7.284, 22.23], [-13.87, 7.284, 22.23], [-9.747, 7.284, 22.23], [-26.237, 7.284, 22.23]]}, "structure_relaxed_by_DFT": {"cell_angstrom": [[0.0, 5.306, 0.0], [-20.613, 0.0, 0.0], [0.0, 0.0, 27.73]], "elements": ["Si", "Si", "Si", "Si", "Zr", "Zr", "Zr", "Zr", "Zr", "Zr", "Zr", "Zr", "Si", "Si", "Si", "Si", "Si", "Si", "Si", "Si", "Zr", "Zr", "Zr", "Zr", "Zr", "Zr", "Zr", "Zr", "Si", "Si", "Si", "Si", "Si", "Si", "Si", "Si", "Zr", "Zr", "Zr", "Zr", "Zr", "Zr", "Zr", "Zr", "Si", "Si", "Si", "Si", "Si", "Si", "Si", "Si", "Zr", "Zr", "Zr", "Zr", "Zr", "Zr", "Zr", "Zr", "Si", "Si", "Si", "Si", "Al", "Al", "Al", "Al", "Al", "Al", "Al", "Al", "Al", "Al", "Co", "Co", "Co", "Co", "Co", "Co", "Co", "Co", "Co", "Co", "Al", "Al", "Al", "Al", "Al", "Al", "Al", "Al", "Al", "Al", "Co", "Co", "Co", "Co", "Co", "Co", "Co", "Co", "Co", "Co", "Al", "Al", "Al", "Al", "Al", "Al", "Al", "Al", "Al", "Al", "Co", "Co", "Co", "Co", "Co", "Co", "Co", "Co", "Co", "Co", "Al", "Al", "Al", "Al", "Al", "Al", "Al", "Al", "Al", "Al", "Co", "Co", "Co", "Co", "Co", "Co", "Co", "Co", "Co", "Co"], "positions_angstrom": [[-3.272, 1.898, 5.5], [-13.578, 1.898, 5.5], [-8.425, 0.754, 5.5], [-18.731, 0.754, 5.5], [-0.593, 2.005, 5.85], [-10.899, 2.005, 5.85], [-5.746, 0.648, 5.85], [-16.052, 0.648, 5.85], [-2.663, 4.64, 6.326], [-12.97, 4.64, 6.326], [-7.816, 3.319, 6.326], [-18.122, 3.319, 6.326], [-5.083, 3.349, 6.205], [-15.389, 3.349, 6.205], [-10.236, 4.609, 6.206], [-20.542, 4.609, 6.206], [-6.059, 1.963, 8.141], [-16.365, 1.963, 8.141], [-0.906, 0.69, 8.142], [-11.212, 0.69, 8.142], [-3.336, 1.999, 8.307], [-13.642, 1.999, 8.307], [-8.488, 0.654, 8.307], [-18.795, 0.654, 8.307], [-5.422, 4.644, 8.825], [-15.728, 4.644, 8.825], [-0.268, 3.316, 8.825], [-10.575, 3.316, 8.825], [-7.848, 3.38, 8.988], [-18.154, 3.38, 8.988], [-2.694, 4.579, 8.988], [-13.001, 4.579, 8.988], [-8.796, 1.929, 10.716], [-19.101, 1.902, 10.748], [-3.646, 0.746, 10.724], [-13.981, 0.74, 10.742], [-6.079, 2.022, 10.881], [-16.405, 1.981, 10.945], [-0.933, 0.651, 10.89], [-11.252, 0.674, 10.855], [-8.149, 4.667, 11.414], [-18.496, 4.633, 11.38], [-3.017, 3.32, 11.435], [-13.325, 3.335, 11.392], [-0.292, 3.316, 11.542], [-10.581, 3.369, 11.487], [-5.434, 4.635, 11.537], [-15.766, 4.631, 11.548], [-6.423, 0.753, 13.304], [-16.622, 0.774, 14.018], [-1.241, 1.953, 13.435], [-11.549, 1.975, 13.226], [-8.869, 2.05, 13.488], [-19.111, 1.975, 13.519], [-3.692, 0.648, 13.499], [-13.985, 0.703, 13.509], [-0.662, 4.641, 13.822], [-10.919, 4.712, 13.745], [-5.809, 3.356, 13.849], [-16.022, 3.363, 13.855], [-3.127, 3.299, 14.215], [-13.21, 3.408, 14.09], [-8.25, 4.656, 14.154], [-18.578, 4.592, 14.099], [-22.23, 5.998, 16.138], [-18.084, 5.993, 16.22], [-13.841, 5.98, 16.314], [-9.764, 5.963, 16.121], [-26.268, 5.938, 15.938], [-22.14, 3.308, 16.235], [-18.009, 3.278, 16.175], [-13.996, 3.275, 16.326], [-9.778, 3.291, 16.103], [-26.273, 3.287, 16.453], [-24.22, 4.617, 16.049], [-20.072, 4.642, 16.097], [-15.951, 4.709, 16.081], [-11.91, 4.602, 16.06], [-7.644, 4.58, 16.248], [-24.286, 7.318, 16.088], [-20.157, 7.285, 16.022], [-15.969, 7.218, 16.09], [-11.845, 7.292, 15.49], [-7.694, 7.266, 16.103], [-24.204, 5.957, 18.141], [-20.094, 5.97, 18.146], [-15.961, 5.957, 18.195], [-11.827, 5.964, 18.118], [-7.728, 5.958, 18.169], [-24.206, 3.306, 18.182], [-20.078, 3.299, 18.144], [-15.976, 3.306, 18.16], [-11.844, 3.275, 18.107], [-7.725, 3.275, 18.209], [-22.138, 4.643, 18.188], [-18.022, 4.633, 18.185], [-13.888, 4.628, 18.239], [-9.799, 4.616, 18.151], [-26.263, 4.666, 18.244], [-22.157, 7.283, 18.19], [-18.02, 7.287, 18.207], [-13.918, 7.279, 18.276], [-9.776, 7.278, 18.177], [-26.262, 7.23, 18.244], [-22.136, 5.954, 20.208], [-18.014, 5.954, 20.208], [-13.891, 5.954, 20.208], [-9.769, 5.954, 20.208], [-26.259, 5.954, 20.208], [-22.136, 3.301, 20.208], [-18.014, 3.301, 20.208], [-13.891, 3.301, 20.208], [-9.769, 3.301, 20.208], [-26.259, 3.301, 20.208], [-24.198, 4.628, 20.208], [-20.075, 4.628, 20.208], [-15.952, 4.628, 20.208], [-11.83, 4.628, 20.208], [-7.707, 4.628, 20.208], [-24.198, 7.281, 20.208], [-20.075, 7.281, 20.208], [-15.952, 7.281, 20.208], [-11.83, 7.281, 20.208], [-7.707, 7.281, 20.208], [-24.198, 5.954, 22.201], [-20.075, 5.954, 22.201], [-15.952, 5.954, 22.201], [-11.83, 5.954, 22.201], [-7.707, 5.954, 22.201], [-24.198, 3.301, 22.201], [-20.075, 3.301, 22.201], [-15.952, 3.301, 22.201], [-11.83, 3.301, 22.201], [-7.707, 3.301, 22.201], [-22.136, 4.628, 22.201], [-18.014, 4.628, 22.201], [-13.891, 4.628, 22.201], [-9.769, 4.628, 22.201], [-26.259, 4.628, 22.201], [-22.136, 7.281, 22.201], [-18.014, 7.281, 22.201], [-13.891, 7.281, 22.201], [-9.769, 7.281, 22.201], [-26.259, 7.281, 22.201]]}, "run_times": ["search of a film's placings with PET-MAD (144 atoms): 81 s on 16 vCPUs (Intel Xeon).", "r²SCAN+rVV10 relaxation of a slab, 5 runs (64 to 144 atoms): 59 to 738 s each on 16 vCPUs (AMD EPYC, Intel Xeon)."]}